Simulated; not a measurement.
{"formula": "Y5ZrZn4", "space_group": "P4/mmm", "property": "electric field gradients and quadrupole couplings", "method": {"name": "r²SCAN", "program": "dft", "known_error": "In our tests on 74 crystals, none a known magnet or with a U, 83 quadrupole couplings lay typically 10% from the measured ones, but small ones can be far off, and in four salts with nearly degenerate d orbitals Fe's Mössbauer splittings were mostly 1.6 to 3 times too large."}, "notes": ["The gradients are for atoms at rest. Vzz is the tensor's principal value of largest size. A coupling is the size of eQVzz/h, for the isotope's tabulated quadrupole moment Q (Stone, IAEA, INDC(NDS)-0833, 2021). A site's number counts its element's sites in the structure's order.", "The gradients are those of the magnetic state, whose order, uneven filling of the orbitals or slight distortion can give a site a gradient or an asymmetry that the structure's symmetry forbids. Where it makes a site's atoms differ, the largest is given. An NQR line leaves out the hyperfine field of that order, which would split it.", "The remaining notes are on the crystal's structure and ground state.", "r²SCAN can give a metal moments that are too large, or that the real one lacks, and can choose the wrong order."], "caution": "Some of these results are doubtful; see the notes after them.", "structure": {"cell": {"a": 3.534, "c": 19.04}, "sites": [["Y", "1a", 0, 0, 0], ["Y", "2g", 0, 0, 0.1887], ["Y", "2g", 0, 0, 0.3799], ["Zr", "1d", 0.5, 0.5, 0.5], ["Zn", "2h", 0.5, 0.5, 0.0945], ["Zn", "2h", 0.5, 0.5, 0.2842]], "relaxed_in": "r²SCAN", "starting_structure": "a calculated one from the Alexandria database"}, "values": {"sites": {"Y1": {"Vzz_1e21_V_per_m2": -0.39, "asymmetry": 0.0}, "Y2": {"Vzz_1e21_V_per_m2": -0.36, "asymmetry": 0.0}, "Y3": {"Vzz_1e21_V_per_m2": -2.78, "asymmetry": 0.0}, "Zr": {"Vzz_1e21_V_per_m2": 2.41, "asymmetry": 0.0, "isotope": "91Zr", "quadrupole_coupling_size_MHz": 10.3, "highest_NQR_line_MHz": 3.08}, "Zn1": {"Vzz_1e21_V_per_m2": -0.18, "asymmetry": 0.0, "Vzz_axis": "along c", "isotope": "67Zn", "quadrupole_coupling_size_MHz": 0.522, "highest_NQR_line_MHz": 0.157}, "Zn2": {"Vzz_1e21_V_per_m2": -0.87, "asymmetry": 0.0, "Vzz_axis": "along c", "isotope": "67Zn", "quadrupole_coupling_size_MHz": 2.58, "highest_NQR_line_MHz": 0.773}}}, "ground_state": {"method": "r²SCAN", "program": "dft", "energy_above_hull_meV_per_atom": 40, "magnetic_order": "antiferromagnetic"}, "notes_on_the_results": {"notes": ["At Zn1, a coarser mesh of k-points changes the gradient by 14%.", "At Zn2, a coarser mesh of k-points changes the gradient by 11%.", "At Y1, Y2, Y3 and Zr, a coarser mesh of k-points may change the gradient by up to a quarter, or by 0.04 × 10²¹ V/m² where it is small."]}, "run_times": {"this_property": ["r²SCAN single point with electric field gradients, 2 runs (20 atoms, spin-polarised): 40 s (200 k-points) and 55 s (400 k-points) on 16 vCPUs (AMD EPYC)."]}}